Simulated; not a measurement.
{"formula": "GaAl2N3", "space_group": "Cm", "property": "shifts of the vibrations at Γ with pressure", "method": {"name": "harmonic modes at Γ, from force constants by perturbation theory in r²SCAN, in cells with 2% less and more volume, with the shape and atoms relaxed", "program": "The DFT code, with our own scripts for the modes and their slopes", "known_error": "In our tests on 14 insulators without moments, half of 62 measured slopes, all under 10 cm⁻¹ per GPa, were met within 0.4, and nine in ten within 1.1."}, "notes": ["A Grüneisen parameter is −d ln ν/d ln V, and a slope is that times the frequency over the bulk modulus, both at zero pressure and 0 K.", "In our tests, two codes' Grüneisen parameters differed by up to 0.15 for lines above 170 cm⁻¹, and mostly by up to 0.4 for those from 90 to 150, and none under 90 was compared. For a line near 90 cm⁻¹ that pressure softens fast, they were −5.9 and −4.4.", "Polar modes are taken at their transverse frequencies.", "The cell's angles change too, so the axes' changes needn't add up to the volume's.", "The remaining notes are on the crystal's structure and ground state.", "The gap in r²SCAN is typically 20 to 30% too narrow, by our tests."], "values": {"highest_mode_slope_cm-1_per_GPa": 4.2, "highest_mode_gruneisen_parameter": 1.1, "least_gruneisen_parameter_of_modes_from_50_cm-1": -0.1, "modes": [{"frequency_cm-1": 164, "symmetry": "A″", "allowed_in": "Raman and infrared", "gruneisen_parameter": 0.0, "slope_cm-1_per_GPa": 0.0, "kinetic_energy_and_motion": "Ga 87%"}, {"frequency_cm-1": 176, "symmetry": "A′", "allowed_in": "Raman and infrared", "gruneisen_parameter": 0.05, "slope_cm-1_per_GPa": 0.0, "kinetic_energy_and_motion": "Ga 75%"}, {"frequency_cm-1": 186, "symmetry": "A″", "allowed_in": "Raman and infrared", "gruneisen_parameter": -0.1, "slope_cm-1_per_GPa": -0.1, "kinetic_energy_and_motion": "Ga 44%, Al 36%, N 20%"}, {"frequency_cm-1": 197, "symmetry": "A′", "allowed_in": "Raman and infrared", "gruneisen_parameter": -0.1, "slope_cm-1_per_GPa": -0.1, "kinetic_energy_and_motion": "Al 43%, Ga 35%, N 22%"}, {"frequency_cm-1": 219, "symmetry": "A′", "allowed_in": "Raman and infrared", "gruneisen_parameter": -0.03, "slope_cm-1_per_GPa": 0.0, "kinetic_energy_and_motion": "Al 53%, Ga 24%, N 23%"}, {"frequency_cm-1": 243, "symmetry": "A″", "allowed_in": "Raman and infrared", "gruneisen_parameter": -0.03, "slope_cm-1_per_GPa": 0.0, "kinetic_energy_and_motion": "Al 71%, N 29%"}, {"frequency_cm-1": 254, "symmetry": "A′", "allowed_in": "Raman and infrared", "gruneisen_parameter": 0.64, "slope_cm-1_per_GPa": 0.8, "kinetic_energy_and_motion": "Ga 75%, Al 17%"}, {"frequency_cm-1": 280, "symmetry": "A″", "allowed_in": "Raman and infrared", "gruneisen_parameter": 0.08, "slope_cm-1_per_GPa": 0.1, "kinetic_energy_and_motion": "Al 72%, N 25%"}, {"frequency_cm-1": 295, "symmetry": "A″", "allowed_in": "Raman and infrared", "gruneisen_parameter": 0.15, "slope_cm-1_per_GPa": 0.2, "kinetic_energy_and_motion": "Al 74%, N 24%"}, {"frequency_cm-1": 311, "symmetry": "A′", "allowed_in": "Raman and infrared", "gruneisen_parameter": 0.46, "slope_cm-1_per_GPa": 0.7, "kinetic_energy_and_motion": "Al 65%, N 19%, Ga 16%"}, {"frequency_cm-1": 389, "symmetry": "A′", "allowed_in": "Raman and infrared", "gruneisen_parameter": 0.95, "slope_cm-1_per_GPa": 1.8, "kinetic_energy_and_motion": "Al 53%, Ga 29%, N 18%"}, {"frequency_cm-1": 438, "symmetry": "A′", "allowed_in": "Raman and infrared", "gruneisen_parameter": 1.04, "slope_cm-1_per_GPa": 2.2, "kinetic_energy_and_motion": "Al 67%, N 24%"}, {"frequency_cm-1": 450, "symmetry": "A′", "allowed_in": "Raman and infrared", "gruneisen_parameter": 1.08, "slope_cm-1_per_GPa": 2.3, "kinetic_energy_and_motion": "Al 54%, N 25%, Ga 21%"}, {"frequency_cm-1": 453, "symmetry": "A′", "allowed_in": "Raman and infrared", "gruneisen_parameter": 1.02, "slope_cm-1_per_GPa": 2.2, "kinetic_energy_and_motion": "Al 71%, N 22%"}, {"frequency_cm-1": 505, "symmetry": "A′", "allowed_in": "Raman and infrared", "gruneisen_parameter": 1.06, "slope_cm-1_per_GPa": 2.6, "kinetic_energy_and_motion": "Al 73%, N 20%"}, {"frequency_cm-1": 583, "symmetry": "A″", "allowed_in": "Raman and infrared", "gruneisen_parameter": 1.48, "slope_cm-1_per_GPa": 4.2, "kinetic_energy_and_motion": "N 88%; stretches Ga–N"}, {"frequency_cm-1": 602, "symmetry": "A″", "allowed_in": "Raman and infrared", "gruneisen_parameter": 1.47, "slope_cm-1_per_GPa": 4.3, "kinetic_energy_and_motion": "N 90%; stretches Ga–N"}, {"frequency_cm-1": 605, "symmetry": "A′", "allowed_in": "Raman and infrared", "gruneisen_parameter": 1.32, "slope_cm-1_per_GPa": 3.9, "kinetic_energy_and_motion": "N 60%, Al 39%; stretches Al–N and Ga–N"}, {"frequency_cm-1": 609, "symmetry": "A′", "allowed_in": "Raman and infrared", "gruneisen_parameter": 1.43, "slope_cm-1_per_GPa": 4.2, "kinetic_energy_and_motion": "N 78%, Al 18%; stretches Ga–N"}, {"frequency_cm-1": 611, "symmetry": "A′", "allowed_in": "Raman and infrared", "gruneisen_parameter": 1.43, "slope_cm-1_per_GPa": 4.2, "kinetic_energy_and_motion": "N 84%; stretches Ga–N"}, {"frequency_cm-1": 643, "symmetry": "A″", "allowed_in": "Raman and infrared", "gruneisen_parameter": 1.61, "slope_cm-1_per_GPa": 5.0, "kinetic_energy_and_motion": "N 73%, Al 26%; stretches Al–N"}, {"frequency_cm-1": 650, "symmetry": "A′", "allowed_in": "Raman and infrared", "gruneisen_parameter": 1.5, "slope_cm-1_per_GPa": 4.7, "kinetic_energy_and_motion": "N 75%, Al 25%; stretches Al–N"}, {"frequency_cm-1": 654, "symmetry": "A′", "allowed_in": "Raman and infrared", "gruneisen_parameter": 1.55, "slope_cm-1_per_GPa": 4.9, "kinetic_energy_and_motion": "N 68%, Al 32%; stretches Al–N"}, {"frequency_cm-1": 658, "symmetry": "A″", "allowed_in": "Raman and infrared", "gruneisen_parameter": 1.59, "slope_cm-1_per_GPa": 5.1, "kinetic_energy_and_motion": "N 71%, Al 29%; stretches Al–N"}, {"frequency_cm-1": 661, "symmetry": "A″", "allowed_in": "Raman and infrared", "gruneisen_parameter": 1.58, "slope_cm-1_per_GPa": 5.1, "kinetic_energy_and_motion": "N 73%, Al 27%; stretches Al–N"}, {"frequency_cm-1": 668, "symmetry": "A′", "allowed_in": "Raman and infrared", "gruneisen_parameter": 1.44, "slope_cm-1_per_GPa": 4.6, "kinetic_energy_and_motion": "N 79%, Al 21%; stretches Al–N"}, {"frequency_cm-1": 678, "symmetry": "A″", "allowed_in": "Raman and infrared", "gruneisen_parameter": 1.59, "slope_cm-1_per_GPa": 5.2, "kinetic_energy_and_motion": "N 72%, Al 28%; stretches Al–N"}, {"frequency_cm-1": 679, "symmetry": "A′", "allowed_in": "Raman and infrared", "gruneisen_parameter": 1.45, "slope_cm-1_per_GPa": 4.8, "kinetic_energy_and_motion": "N 80%, Al 20%; stretches Al–N"}, {"frequency_cm-1": 724, "symmetry": "A′", "allowed_in": "Raman and infrared", "gruneisen_parameter": 1.16, "slope_cm-1_per_GPa": 4.0, "kinetic_energy_and_motion": "N 94%; stretches Ga–N"}, {"frequency_cm-1": 726, "symmetry": "A′", "allowed_in": "Raman and infrared", "gruneisen_parameter": 1.16, "slope_cm-1_per_GPa": 4.1, "kinetic_energy_and_motion": "N 97%; stretches Al–N and Ga–N"}, {"frequency_cm-1": 743, "symmetry": "A′", "allowed_in": "Raman and infrared", "gruneisen_parameter": 1.2, "slope_cm-1_per_GPa": 4.3, "kinetic_energy_and_motion": "N 86%; stretches Al–N"}, {"frequency_cm-1": 776, "symmetry": "A′", "allowed_in": "Raman and infrared", "gruneisen_parameter": 1.12, "slope_cm-1_per_GPa": 4.2, "kinetic_energy_and_motion": "N 80%, Al 18%; stretches Al–N"}, {"frequency_cm-1": 792, "symmetry": "A′", "allowed_in": "Raman and infrared", "gruneisen_parameter": 1.1, "slope_cm-1_per_GPa": 4.2, "kinetic_energy_and_motion": "N 75%, Al 24%; stretches Al–N"}], "bulk_modulus_GPa": 207, "percent_change_of_axes_for_1_percent_of_volume": {"a": 0.35, "b": 0.33, "c": 0.33}}, "structure": {"cell": {"a": 11.475, "b": 3.131, "c": 7.414, "beta": 104.81}, "sites": [["Ga", "2a", 0, 0, 0], ["Ga", "2a", 0.3325, 0, 0.6641], ["Al", "2a", 0.0556, 0, 0.6086], ["Al", "2a", 0.3866, 0, 0.2773], ["Al", "2a", 0.6655, 0, 0.3325], ["Al", "2a", 0.7208, 0, 0.945], ["N", "2a", 0.1281, 0, 0.8691], ["N", "2a", 0.1785, 0, 0.4785], ["N", "2a", 0.4621, 0, 0.5367], ["N", "2a", 0.5144, 0, 0.1574], ["N", "2a", 0.7913, 0, 0.2067], ["N", "2a", 0.8451, 0, 0.8202]], "relaxed_in": "r²SCAN", "starting_structure": "a calculated one from the Materials Project"}, "ground_state": {"method": "r²SCAN", "program": "dft", "energy_above_hull_meV_per_atom": 6, "magnetic_order": "none"}, "notes_on_the_results": {"notes": ["A separate calculation of its harmonic spectrum, by frozen waves, found no imaginary mode at its own wavevectors."]}, "run_times": {"this_property": ["r²SCAN relaxation in a fixed cell, 7 runs (12 atoms, 375 k-points): from 12 s (2 steps) to 22 s (4 steps) on 16 vCPUs (AMD EPYC), summing to 1.9 min.", "r²SCAN DFPT Γ-point phonons with their ground state, 3 runs (12 atoms, 81 k-points): 15 to 17 s each on 16 vCPUs (AMD EPYC), summing to 49 s.", "Together these used 43 vCPU-minutes."]}}